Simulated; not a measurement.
{"formula": "ZnS", "space_group": "P6_3mc", "property": "point defect", "of": {"defect": "Li on Zn's site", "site": ["Zn", "2b", "1/3", "2/3", 0.2499]}, "method": {"name": "HSE06 supercell at one k-point, with the atoms relaxed from where r²SCAN left them after a search in PBEsol, and corrected for its size", "program": "VASP 6.6.1, with our DFT code for the band gap and the permittivities, and pydefect 0.10.1 for the correction", "known_error": "Only two deep acceptors' levels were checked, which were 0.06 and 0.13 eV deeper than measured; it binds localised holes less deeply than our study in r²SCAN, by up to 2 eV in the widest gaps; those tests had no relaxation in the hybrid."}, "notes": ["This Li has no valence electron left to give once the defect's charge is −1, so at +1 the further holes are on the host's atoms, some of which may have formed a new bond. Only the nearest neighbours are listed, so longer bonds may be left out. An element's sites are numbered in the order in which the structure lists them.", "The remaining notes are on the crystal's structure and ground state.", "The gap in r²SCAN is typically 20 to 30% too narrow, by our tests."], "caution": "Some of these results are doubtful; see the notes after them.", "values": {"host_band_gap_eV": 3.4, "stable_charges": null, "transition_levels": [{"charges": "+1/0", "above_valence_band_eV": null, "below_conduction_band_eV": null}, {"charges": "0/-1", "above_valence_band_eV": null, "below_conduction_band_eV": null}]}, "structure": {"cell": {"a": 3.809, "c": 12.466}, "sites": [["Zn", "2a", 0, 0, 0], ["Zn", "2b", "1/3", "2/3", 0.2499], ["S", "2a", 0, 0, 0.1871], ["S", "2b", "1/3", "2/3", 0.4375]], "relaxed_in": "r²SCAN", "starting_structure": "a measured one from the Crystallography Open Database"}, "ground_state": {"method": "r²SCAN", "program": "our DFT code", "energy_above_hull_meV_per_atom": 0, "magnetic_order": "none"}, "notes_on_the_results": {"notes": ["Charges from +1 to −1 were calculated, in a supercell of 56 atoms whose images lie 10.1 Å apart. There, at one mean-value k-point, away from Γ, VASP relaxed 19 defect structures with PBEsol, and then, with r²SCAN, the best at each charge that the defect held. A relaxation stops, often at its first step in the second functional, once it is predicted to gain under 4 meV more in the first or 8 meV in the second, and that gain is counted. One that runs out of steps may have up to 50 meV left. The size correction (after Kumagai and Oba) uses a static permittivity of 8.4 to 8.6 by axis. Each of two sites of Zn had its own search through the charges. The numbers here are for the site Zn2, on which the defect costs least in r²SCAN, to within 0.05 eV, at a charge of 0.", "VASP then relaxed the perfect cell and four of the defect's structures in HSE06, on the same lattice. The perfect cell's atoms hardly moved. The valence-band top is the perfect cell's highest level, moved by r²SCAN's step from its k-point to the true top, and the gap of 3.4 eV is HSE06's by our DFT code.", "With r²SCAN, VASP also ran the states that are stable or nearly so in a larger supercell, of 112 atoms whose images lie 13.2 Å apart, but at a charge of 0, a carrier that was held in the first cell didn't stay localised there. So they all keep the first cell's energies, of which that state's is less sure than usual.", "As the Fermi level rises through the gap, the defect's charge seems to go from +1 to 0, then −1. (+1/0) isn't settled: at a charge of 0, the study in r²SCAN, with self-interaction taken out, traps its hole, and the hybrid binds it less than that study does, and by under 0.6 eV if at all, starting from a structure from that study. The charge of +1 may not be stable at all, since the state at a charge of 0 may lie lower. (0/−1) isn't settled: at a charge of 0, the study in r²SCAN, with self-interaction taken out, traps its hole, and the hybrid binds it less than that study does, and by under 0.6 eV if at all, starting from a structure from that study. Whatever that state's energy, the charges +1 and −1 cross 0.14 eV above the valence-band top and 3.26 eV below the conduction-band bottom, so the acceptor level is at least that deep.", "Counting from the valence-band top, the study from r²SCAN's energies, in the same gap, has (0/−1) at 0.43 eV. That study's energy at a charge of 0 isn't plain r²SCAN's, whose self-interaction tends to spread a carrier. The trapped hole's energy is taken from its orbital, as calculated in the same structure without that carrier. Not all of that study's levels are settled.", "At a charge of −1, it has 4 S at 2.35 Å, where Zn had 4 S at 2.34 Å. At a charge of +1, it has 4 S at 2.22 to 2.34 Å, where Zn had 4 S at 2.34 Å, and lies 0.5 Å off the site, and 2 S atoms have moved 0.9 Å off their sites.", "The defect's own relaxation in HSE06 gained 0.01 eV at +1 and 0.01 eV at −1. With self-interaction taken out, the study in r²SCAN traps a hole 0.43 eV from the valence-band top, at a charge of 0. Methods can differ by half an eV or more on such a carrier, even on one structure.", "The levels on the other site are only for information, and are from r²SCAN's energies, counted from HSE06's valence-band top. On Zn1 it costs 0.01 eV more in mid-gap, and has (0/−1) at 0.42 eV.", "These further numbers aren't settled. A state at a charge of 0 isn't counted, since a carrier is bound less than in r²SCAN with its self-interaction taken out. If it is counted, then by HSE06's own states, at +1, 0 and −1, (+1/0) lies 0.04 eV above the valence-band top, and (0/−1) lies 0.25 eV above the valence-band top. The energy of so spread a hole depends on the cell. At its one k-point, the perfect crystal's highest filled level lies 0.17 eV below the valence-band top, and the hole gains up to 0.12 eV by exchange with itself.", "No starting structure put a second hole into the first one's distortion, so a state with two may lie lower than any here, which would deepen its level or add one.", "HSE06 often makes so wide a gap too narrow, by a few tenths of an eV or, in the widest, by over 2 eV, so levels may lie further from one edge or both than is given, and one just inside the true gap may be missed.", "Another form of this crystal is 1 meV per atom lower, so this one may be unstable to a distortion that this supercell can't hold."]}, "run_times": {"this_property": ["Our DFT code, r²SCAN single point (8 atoms, 72 k-points): 7 s on 4 vCPUs (AMD EPYC).", "Our DFT code, HSE06 single point (8 atoms, 72 k-points): 16 s on 16 vCPUs (AMD EPYC).", "Our DFT code, r²SCAN single point with band energies (8 atoms, 192 k-points, bands at 4 k-points): 6 s on 4 vCPUs (AMD EPYC).", "Our DFT code, r²SCAN DFPT Γ-point phonons, permittivity and Born charges with their ground state (8 atoms, 147 k-points, further k-points of its own for the field's response): 23 s on 16 vCPUs (AMD EPYC).", "pydefect, finite-size charge corrections, 30 runs: 2 to 4 s each on 4 vCPUs (AMD EPYC), summing to 76 s.", "Its runs, timed or not, include those on the perfect crystal, and the semilocal search for the defect's structures."]}}